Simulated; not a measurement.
{"material": "amorphous SiO₂/largely crystalline HfO₂ with an oxide layer of 50% P and 50% V, at 10.9×10¹⁴ cations/cm²", "family": "thinner and thicker dipole layers between amorphous silica and largely crystalline hafnia", "design": {"dopant": "P", "codopant": "V", "share": 50, "cations": 12}, "added_cations_1e14_per_cm2": {"P": 5.44, "V": 5.44}, "method": "Learned potentials made this structure. NEP89 quenched the two films, and PET-MAD relaxed them, and then, with every mass set to 25 u, melted the middle of the stack at 5000 K, held it at 3200 K for 4.5 ps, cooled it to 1400 K in 9 ps and then to 100 K, and relaxed it. r²SCAN at 500 eV (PAW, Γ point, dipole correction) then relaxed it for up to 12 steps, towards 0.12 eV/Å. Atoms tagged 0 stayed where the potentials put them, and those tagged 2 moved as one body. The undoped stacks' and crystalline oxides' values were calculated beforehand in the DFT code, with the same PAW files. A threshold shift is the vacuum step of a blank, which is the same stack with a layer of HfO₂, less this stack's. In trials with P alone, at eight cations a cell, no chain of bonds joined the silica to the hafnia in 3 of 16 cells. The shift of such a cell is that of two separate faces with the oxide between them, and not of a bonded gate stack. The blank's layer has as many cations as this one. What HSE06 adds to the blank is taken from a blank with eight. No cell was tested for whether bonds still join the silica to the hafnia.", "check_against_measurements": "At this dose the method failed its check. With La, Al and Y, mean shifts from the blank were 0.37 V off, where predicting no shift gives 0.29, though the three came out in the measured order. From the stack with no layer, which wasn't the check's zero, they were 0.20 V off. The measured values were interpolated or scaled from other doses, and the other elements and quantities are unchecked at this one. No measured shift was compared for P. No measured shift was compared for V.", "limits": "There is no silicon channel, gate metal or fixed charge, and the layer was put at the interface by hand. The potentials have no explicit long-range electrostatics. PET-MAD's energies favour large dipoles more than r²SCAN's do, so it probably exaggerates differences between layers. The slab's free faces can set its gap. The melt's height is fixed by an assumed volume for each oxide, which the added thickness mostly repeats.", "note": "This is one small glass. Its step scatters from glass to glass by 0.6 to 1.2 V, depending on the layer, so only the mean of many is a prediction. A state's shares are as the DFT code divides it among the atoms, and another division would give other shares.", "zero_of_the_shifts": "The blank only adds HfO₂ to HfO₂, which should shift nothing, yet its vacuum step lies 0.41 ± 0.05 V from that of the stack with no layer, for an unknown cause. So the zero of these shifts is unsure by about that much, and those from the blank were mostly more negative than the measured ones.", "r2SCAN": {"vacuum_step_hafnia_less_silica_eV": -1.773, "slab_gap_eV": 2.074, "highest_filled_state_shares": {"O": 0.95, "Si": 0.0, "Hf": 0.05, "P": 0.0, "V": 0.0}, "lowest_empty_state_shares": {"O": 0.23, "Si": 0.0, "Hf": 0.0, "P": 0.01, "V": 0.76}, "threshold_shift_V": 0.116, "largest_force_left_eV_per_angstrom": 1.694, "dopants": {"P": {"effective_coordination_number": 3.93, "oxygen_bond_angstrom": 1.538, "share_of_its_oxygens_on_Si": 0.09, "share_of_its_oxygens_on_Hf": 0.43}, "V": {"effective_coordination_number": 3.59, "oxygen_bond_angstrom": 1.704, "share_of_its_oxygens_on_Si": 0.09, "share_of_its_oxygens_on_Hf": 0.22}}, "Si_O_Si_bridges": 46, "oxygens_on_one_Si": 4, "O_O_bonds": 0}, "structure_from_the_learned_potentials": {"cell_angstrom": [10.5, 10.5, 32.0], "elements": "O O O O O O O O Si O Si O O O Si O Si O O Si O Si O O Si Si Si O O O Si O O O Si O Si O O O Si O O O O O O O O Si Si Si Si O Si O O O O Si O O Si O Si O Si O O O Si Si Hf O O Hf Hf O O O O Hf O O O O O Hf O Hf O O O O Hf O O Hf O Hf O Hf O O O O O O Hf O O O O Hf Hf Hf O Hf O O Hf O O O Hf O Hf O O O Hf Hf O O Hf O Hf O O O Hf O Hf O P O O V P O P O O V V O O O O O O O O O O O O O P V O O O V P P V O O O O O O O O O", "tags": "001010101101101100101000000111100101010101101000101000101111001110101011212122221212212111121121211212122211222212112122112122122122112111121211111111111111111111111111111111111111111111", "positions_angstrom": [[5.346, 7.885, 5.516], [6.791, 5.822, 5.916], [8.46, 9.815, 10.228], [0.037, 2.566, 6.732], [5.497, 5.977, 11.368], [3.437, 4.273, 8.15], [7.765, 5.216, 12.549], [1.665, 0.792, 5.763], [3.396, 8.65, 10.964], [6.955, 1.457, 10.317], [1.586, 2.216, 6.526], [7.302, 4.832, 9.94], [10.015, 8.016, 11.294], [2.336, 8.826, 7.262], [8.173, 0.744, 9.486], [1.749, 3.701, 9.831], [7.77, 0.373, 6.364], [4.191, 5.452, 5.892], [5.977, 3.432, 11.748], [1.474, 7.513, 7.738], [4.676, 1.218, 12.004], [8.383, 5.905, 6.186], [7.542, 0.557, 7.96], [5.347, 9.317, 7.712], [9.937, 8.491, 5.976], [5.214, 8.133, 8.826], [2.143, 9.734, 5.901], [10.454, 3.089, 11.58], [4.575, 8.412, 12.042], [3.791, 7.926, 9.576], [9.353, 9.474, 11.542], [5.153, 6.782, 7.911], [8.458, 3.424, 8.051], [1.876, 1.522, 11.144], [2.932, 2.97, 8.966], [3.352, 10.159, 10.446], [5.375, 6.476, 6.314], [6.935, 7.63, 12.746], [8.534, 5.994, 7.811], [2.044, 8.109, 11.618], [9.028, 3.075, 6.553], [7.095, 1.347, 12.9], [9.913, 4.88, 9.683], [8.937, 9.77, 6.065], [9.876, 6.256, 19.416], [9.098, 7.178, 5.439], [3.725, 9.862, 5.46], [1.899, 6.135, 6.958], [9.681, 1.475, 9.7], [8.52, 4.809, 8.921], [5.858, 7.551, 11.557], [2.922, 4.879, 6.72], [5.168, 9.394, 6.083], [10.449, 7.977, 7.43], [7.87, 0.27, 13.772], [0.84, 8.941, 5.196], [6.283, 8.136, 10.058], [10.393, 0.202, 11.804], [8.5, 9.569, 12.927], [0.23, 1.57, 11.017], [6.382, 10.398, 5.65], [2.355, 1.893, 7.912], [0.892, 7.229, 10.9], [4.015, 2.216, 9.845], [6.163, 1.845, 11.688], [8.192, 1.866, 5.856], [3.44, 1.162, 10.948], [2.261, 3.598, 5.928], [1.293, 7.205, 9.327], [8.988, 4.465, 5.701], [0.539, 4.337, 10.686], [6.654, 4.839, 11.416], [3.937, 2.34, 26.378], [7.066, 0.633, 23.18], [2.648, 4.093, 26.748], [5.354, 7.649, 21.439], [1.272, 4.092, 25.278], [0.15, 9.343, 24.982], [7.929, 5.836, 24.788], [7.924, 9.337, 24.787], [4.03, 9.193, 20.935], [3.934, 9.34, 26.379], [1.85, 7.4, 19.451], [5.403, 5.841, 24.981], [5.088, 7.59, 26.8], [1.701, 2.713, 21.045], [2.676, 9.341, 24.796], [5.119, 0.394, 20.462], [1.177, 5.652, 21.388], [7.761, 5.232, 19.327], [4.971, 8.858, 15.972], [7.894, 7.589, 26.74], [4.163, 0.902, 22.16], [6.73, 4.068, 23.131], [1.271, 7.593, 25.28], [9.281, 4.085, 23.248], [2.643, 0.591, 26.75], [2.697, 9.416, 22.568], [1.479, 7.679, 23.025], [3.94, 5.84, 26.376], [9.622, 2.068, 21.525], [6.523, 4.092, 25.273], [6.702, 6.196, 20.885], [10.334, 7.593, 26.804], [5.09, 4.091, 26.801], [2.646, 7.594, 26.752], [2.326, 9.241, 17.043], [1.478, 3.998, 23.232], [9.182, 9.34, 26.371], [2.679, 5.844, 24.795], [0.152, 2.343, 24.982], [5.398, 9.343, 24.983], [3.924, 4.134, 22.542], [9.184, 2.342, 26.372], [7.892, 2.473, 22.689], [10.252, 0.289, 20.594], [5.086, 0.592, 26.803], [2.954, 2.408, 22.739], [7.892, 0.593, 26.736], [10.332, 0.592, 26.8], [0.387, 7.532, 21.196], [1.172, 0.853, 19.175], [7.895, 4.094, 26.749], [6.68, 7.535, 23.117], [6.515, 0.592, 25.271], [7.926, 2.35, 24.788], [7.847, 9.277, 22.684], [0.155, 5.844, 24.987], [10.337, 4.09, 26.802], [1.737, 0.643, 23.174], [1.269, 0.592, 25.278], [9.184, 5.84, 26.374], [6.524, 9.382, 21.106], [8.766, 4.749, 21.012], [6.518, 7.592, 25.27], [4.003, 7.485, 22.884], [2.834, 5.76, 22.658], [9.149, 7.362, 22.237], [9.517, 10.018, 22.213], [2.678, 2.338, 24.796], [7.903, 5.733, 22.613], [5.4, 2.343, 24.983], [0.041, 3.926, 21.748], [1.936, 6.586, 16.457], [9.356, 7.52, 18.708], [8.879, 3.478, 15.245], [6.601, 2.124, 20.997], [1.052, 8.029, 16.439], [6.798, 2.654, 19.5], [0.934, 5.702, 11.48], [9.344, 2.029, 15.744], [7.855, 7.311, 18.619], [9.47, 10.09, 17.102], [1.851, 4.748, 17.042], [8.203, 0.251, 17.769], [3.824, 6.316, 20.612], [7.225, 7.798, 15.426], [6.768, 10.199, 14.845], [4.432, 10.123, 18.459], [8.881, 5.883, 14.956], [3.012, 5.334, 18.457], [8.222, 4.963, 17.241], [0.094, 4.826, 16.458], [1.278, 9.415, 21.152], [2.747, 4.088, 15.967], [0.214, 1.973, 16.22], [8.632, 0.387, 19.412], [9.839, 8.658, 19.646], [6.527, 9.031, 15.849], [7.365, 6.315, 13.935], [1.588, 3.373, 18.258], [6.05, 3.992, 19.308], [0.71, 8.373, 14.946], [2.13, 2.209, 19.391], [9.124, 4.84, 16.048], [3.112, 6.608, 19.268], [3.95, 8.959, 17.461], [9.995, 7.652, 17.309], [6.888, 9.57, 17.252], [4.166, 7.505, 18.46], [8.177, 1.746, 16.762], [3.739, 1.81, 19.597], [8.228, 3.085, 19.206], [9.056, 1.09, 14.528], [6.271, 1.406, 18.771], [6.072, 5.619, 14.469]]}, "structure_after_r2SCAN": {"cell_angstrom": [10.5, 10.5, 32.0], "elements": "O O O O O O O O Si O Si O O O Si O Si O O Si O Si O O Si Si Si O O O Si O O O Si O Si O O O Si O O O O O O O O Si Si Si Si O Si O O O O Si O O Si O Si O Si O O O Si Si Hf O O Hf Hf O O O O Hf O O O O O Hf O Hf O O O O Hf O O Hf O Hf O Hf O O O O O O Hf O O O O Hf Hf Hf O Hf O O Hf O O O Hf O Hf O O O Hf Hf O O Hf O Hf O O O Hf O Hf O P O O V P O P O O V V O O O O O O O O O O O O O P V O O O V P P V O O O O O O O O O", "tags": "001010101101101100101000000111100101010101101000101000101111001110101011212122221212212111121121211212122211222212112122112122122122112111121211111111111111111111111111111111111111111111", "positions_angstrom": [[5.346, 7.885, 5.516], [6.791, 5.822, 5.916], [8.667, 9.688, 9.935], [0.037, 2.566, 6.732], [5.528, 5.955, 11.416], [3.437, 4.273, 8.15], [7.822, 5.091, 12.522], [1.665, 0.792, 5.763], [3.452, 8.622, 11.022], [7.068, 1.265, 10.453], [1.586, 2.216, 6.526], [7.29, 4.859, 9.917], [10.071, 7.952, 11.314], [2.336, 8.826, 7.262], [8.245, 0.699, 9.446], [1.732, 3.67, 9.825], [7.77, 0.373, 6.364], [4.191, 5.452, 5.892], [5.985, 3.39, 11.634], [1.474, 7.513, 7.738], [4.716, 1.198, 12.012], [8.383, 5.905, 6.186], [7.542, 0.557, 7.96], [5.347, 9.317, 7.712], [9.937, 8.491, 5.976], [5.214, 8.133, 8.826], [2.143, 9.734, 5.901], [10.448, 3.05, 11.6], [4.674, 8.398, 12.061], [3.819, 7.939, 9.606], [9.393, 9.421, 11.362], [5.153, 6.782, 7.911], [8.458, 3.424, 8.051], [1.91, 1.55, 11.21], [2.932, 2.97, 8.966], [3.325, 10.136, 10.544], [5.375, 6.476, 6.314], [7.085, 7.511, 12.673], [8.534, 5.994, 7.811], [2.126, 7.996, 11.656], [9.028, 3.075, 6.553], [7.068, 1.512, 13.088], [9.908, 4.851, 9.696], [8.937, 9.77, 6.065], [10.27, 5.809, 19.192], [9.098, 7.178, 5.439], [3.725, 9.862, 5.46], [1.899, 6.135, 6.958], [9.711, 1.498, 9.692], [8.52, 4.809, 8.921], [5.937, 7.521, 11.547], [2.922, 4.879, 6.72], [5.168, 9.394, 6.083], [10.449, 7.977, 7.43], [7.939, 0.287, 13.65], [0.84, 8.941, 5.196], [6.314, 8.112, 10.042], [10.463, 0.104, 11.687], [8.298, 9.681, 12.546], [0.27, 1.544, 11.009], [6.382, 10.398, 5.65], [2.355, 1.893, 7.912], [0.951, 7.177, 10.906], [4.007, 2.184, 9.836], [6.206, 1.812, 11.731], [8.192, 1.866, 5.856], [3.462, 1.155, 10.98], [2.261, 3.598, 5.928], [1.322, 7.195, 9.328], [8.988, 4.465, 5.701], [0.529, 4.295, 10.697], [6.673, 4.807, 11.402], [4.334, 1.974, 26.249], [7.47, 0.259, 23.043], [3.045, 3.728, 26.619], [5.767, 7.289, 21.329], [1.669, 3.726, 25.149], [0.547, 8.977, 24.853], [8.326, 5.47, 24.659], [8.321, 8.971, 24.658], [4.476, 8.862, 20.886], [4.331, 8.974, 26.25], [2.264, 7.063, 19.336], [5.8, 5.475, 24.852], [5.485, 7.224, 26.67], [2.006, 2.206, 20.877], [3.073, 8.975, 24.667], [5.62, 0.041, 20.393], [1.535, 5.312, 21.261], [8.139, 4.861, 19.173], [5.886, 8.379, 16.175], [8.291, 7.223, 26.611], [4.594, 0.589, 22.071], [7.105, 3.722, 23.006], [1.668, 7.227, 25.151], [9.657, 3.798, 23.139], [3.04, 0.225, 26.621], [3.14, 9.006, 22.468], [1.871, 7.306, 22.894], [4.337, 5.474, 26.247], [10.01, 1.758, 21.545], [6.92, 3.726, 25.144], [7.076, 5.835, 20.737], [10.731, 7.227, 26.674], [5.487, 3.725, 26.672], [3.043, 7.228, 26.623], [3.07, 8.818, 16.865], [1.863, 3.627, 23.091], [9.579, 8.974, 26.242], [3.076, 5.478, 24.666], [0.549, 1.977, 24.853], [5.795, 8.977, 24.854], [4.279, 3.773, 22.386], [9.581, 1.976, 26.243], [8.258, 2.125, 22.584], [11.036, 0.148, 20.759], [5.483, 0.226, 26.674], [3.354, 2.04, 22.607], [8.29, 0.227, 26.607], [10.73, 0.226, 26.671], [0.756, 7.209, 21.042], [1.834, 0.408, 19.045], [8.292, 3.728, 26.62], [7.076, 7.184, 22.984], [6.912, 0.226, 25.142], [8.323, 1.984, 24.659], [8.298, 8.917, 22.536], [0.552, 5.478, 24.858], [10.734, 3.724, 26.673], [2.059, 0.282, 22.956], [1.666, 0.226, 25.149], [9.581, 5.474, 26.245], [6.976, 9.008, 20.984], [9.14, 4.391, 20.883], [6.915, 7.226, 25.141], [4.406, 7.115, 22.788], [3.202, 5.4, 22.53], [9.541, 6.998, 22.109], [9.958, 9.656, 22.017], [3.075, 1.972, 24.667], [8.274, 5.384, 22.478], [5.797, 1.977, 24.854], [0.403, 3.603, 21.649], [2.237, 6.293, 16.576], [9.74, 7.097, 18.528], [9.314, 3.163, 15.036], [7.05, 1.766, 20.881], [1.49, 7.824, 16.426], [7.246, 2.256, 19.36], [0.95, 5.652, 11.483], [10.014, 1.767, 15.323], [8.23, 6.884, 18.45], [10.752, 9.752, 17.045], [2.2, 4.435, 16.939], [9.417, -0.088, 17.637], [4.176, 5.941, 20.556], [8.091, 7.842, 15.048], [7.088, 10.159, 14.911], [5.033, 9.644, 18.47], [9.213, 5.574, 14.788], [3.322, 4.914, 18.442], [8.568, 4.568, 17.045], [0.453, 4.499, 16.322], [1.763, 9.021, 21.024], [3.143, 3.922, 15.823], [0.99, 1.768, 15.282], [9.613, 0.208, 19.264], [10.183, 8.22, 19.484], [7.324, 8.886, 15.79], [7.675, 6.267, 13.882], [2.015, 2.92, 17.988], [6.466, 3.575, 19.161], [1.246, 8.032, 14.896], [2.64, 1.831, 19.199], [9.488, 4.529, 15.857], [3.482, 6.205, 19.196], [4.613, 8.479, 17.448], [10.344, 7.328, 17.131], [8.011, 9.357, 17.088], [4.64, 7.013, 18.437], [9.294, 1.4, 16.688], [4.25, 1.511, 19.501], [8.663, 2.721, 19.074], [9.359, 0.844, 14.248], [6.75, 0.984, 18.688], [6.43, 5.735, 14.636]]}, "run_times": ["melt and quench of 2 cells with the learned potential PET-MAD, 64 runs (186 atoms): 2,482 to 6,458 s each on 4 vCPUs (AMD EPYC, Intel Xeon).", "r²SCAN relaxation, 127 runs (186 atoms): 178 to 1,046 s each on 16 vCPUs (AMD EPYC, Intel Xeon).", "HSE06 single point, 4 runs (186 atoms): 775 to 1,343 s each on 16 vCPUs (AMD EPYC, Intel Xeon)."]}